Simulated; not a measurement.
{"series": "MoCp(CO)2* (Cp is cyclopentadienyl, C5H5), on the clean faces of conductors", "what_changes": "the face", "about": "These values are gathered from the members' own records, and the series may have further members that aren't given here. A pair of members is compared in the methods that have both. The methods disagree on it if two put it in opposite orders, each by more than any stated margin, and it's otherwise too close to tell if one is within that margin. Signs are counted likewise. A percentage is null where the mean size is within the margin. Agreement between methods doesn't show that they're right.", "quantities": [{"quantity": "the energy of Mo(solid) + 7 CH4(g) + 2 H2O(g) → MoCp(CO)2* + 13.5 H2(g), in eV", "methods_and_checks": ["Plane-wave PAW DFT. rev-vdW-DF2 made the structures and vibrations, from starts that learned potentials proposed, and r²SCAN+rVV10, optB88-vdW and RPBE are single points on those structures. optB88-vdW is close kin to rev-vdW-DF2, so their agreement shows little, and RPBE has no dispersion, so it binds large fragments too weakly. A star marks what is adsorbed. Each fragment is alone in its cell on a clean face, where a film that grows is crowded and rough. Energies are electronic, with no zero-point energy unless they say so. Against 9 binding energies of H, O and small molecules on Ru, Rh and Ir, derived from measurements, the mean absolute error was 0.33 eV (29% of the mean size) in rev-vdW-DF2, 0.49 (43%) in r²SCAN+rVV10, 0.33 (29%) in optB88-vdW and 0.29 (25%) in RPBE. In rev-vdW-DF2, all of them were too strong. RPBE's error is mostly that of NH₃ and two alkanes, which it binds too weakly or not at all. In rev-vdW-DF2, 7 differences between them of over 0.2 eV (0.61 on average) were 25% off, and 100% had the right sign. So rev-vdW-DF2 missed our pass mark (0.2 eV and 25%, with differences under 50% off and 85% right in sign). Trends between faces are barely tested. No measured case had a halogen, a precursor or a large ligand, or was on Mo or a compound. In all 26 whole reactions that were checked against tabulated enthalpies (of metal halides, carbonyls and RuO₄), all four methods put the way from the gaseous precursor to the film too far uphill, by a mean 1.6 to 1.9 eV a molecule (47% to 57% of the mean size). Their spread doesn't show this error, and how it's shared among the steps is unknown."], "members": [{"member": "Mo(110)", "rev-vdW-DF2": 4.88, "r²SCAN+rVV10": 5.68, "optB88-vdW": 4.79, "RPBE": 7.48}, {"member": "Mo(111)", "rev-vdW-DF2": 5.39, "r²SCAN+rVV10": 6.18, "optB88-vdW": 5.44, "RPBE": 8.44}, {"member": "Mo(321)", "rev-vdW-DF2": 4.69, "r²SCAN+rVV10": 5.4, "optB88-vdW": 4.72, "RPBE": 7.62}], "agreement": {"margin": 0.05, "all methods but RPBE": {"on_each_member's_sign": {"agree": 3, "disagree": 0}, "on_each_pair's_order": {"agree": 3, "disagree": 0}}, "all methods": {"on_each_member's_sign": {"agree": 3, "disagree": 0}, "on_each_pair's_order": {"agree": 2, "disagree": 1}}, "r²SCAN+rVV10 against rev-vdW-DF2": {"on_each_member's_sign": {"agree": 3, "disagree": 0}, "on_each_pair's_order": {"agree": 3, "disagree": 0}, "mean_difference": 0.767, "mean_absolute_difference_as_percent_of_the_mean_size": 15.4, "mean_absolute_difference_in_changes_between_members_as_percent_of_their_mean_size": 12.9}, "optB88-vdW against rev-vdW-DF2": {"on_each_member's_sign": {"agree": 3, "disagree": 0}, "on_each_pair's_order": {"agree": 3, "disagree": 0}, "mean_difference": -0.00333, "mean_absolute_difference_as_percent_of_the_mean_size": 1.1, "mean_absolute_difference_in_changes_between_members_as_percent_of_their_mean_size": 20.0}, "RPBE against rev-vdW-DF2": {"on_each_member's_sign": {"agree": 3, "disagree": 0}, "on_each_pair's_order": {"agree": 2, "disagree": 1}, "mean_difference": 2.86, "mean_absolute_difference_as_percent_of_the_mean_size": 57.4, "mean_absolute_difference_in_changes_between_members_as_percent_of_their_mean_size": 64.3}}}]}